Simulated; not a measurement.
{"formula": "ZnMnSn2O6", "space_group": "R3", "property": "orbital make-up of the electronic states", "method": {"name": "r²SCAN+U (U = 1.7 eV on Mn), with Löwdin's projections of the states", "program": "our DFT code", "known_error": "In our tests on eleven compounds of Cr to Ni, VASP's U, which acts on other orbitals than our DFT code's, gave the d states 1 to 9 points more of the valence edge, in one made the lowest empty state another band's, and moved the d states' centre up by up to 0.4 eV and the anion's p down by up to 0.6 in the five where those were compared, while another choice of orbitals often changes a share by 10 to 60% of itself."}, "notes": ["Our DFT code projects the states on free atoms' orbitals, made orthogonal by Löwdin's method, and our own script averages over energy, so counts and shares are approximate.", "A shell's centre is the mean energy of the middle 80% of its filled states, over all its element's atoms, and its marks are the means around their 10% and 90% points. Its count includes its share of the bonds, so a formally empty shell has one too.", "What a shell has below the lowest energy that is counted, as in the 2s bands of N, O and F, is left out, so its count can be short.", "In our tests against measurement (in arXiv:1505.05245 and arXiv:2007.11150), r²SCAN put the d states of Zn and Cd 1.6 to 3.2 eV too high.", "Energies are from the valence-band top, and states are counted down to −12 eV, or −17 for Zn 3d and Sn 5s. A shell may have gaps between its marks, so its centre is a mean and needn't be a level. Weight in a distant band can pull a mark far out, and the centre too.", "The U lowers the filled states of the shell that it acts on and raises the empty ones, so these figures depend on its size.", "The shares of the highest filled and the lowest empty state are means over any states that are degenerate with them. Those within 0.3 eV can differ, since a flatter band nearby can outweigh that state.", "These states are calculated without spin–orbit coupling, which would split Sn 5p.", "The remaining notes are on the crystal's structure and ground state.", "In our tests on oxides of divalent Mn or Ni, the gap in r²SCAN with a U was mostly too narrow, by up to 1.8 eV.", "r²SCAN+U can choose the wrong magnetic order, or give one to a crystal that really has none."], "caution": "Some of these results are doubtful; see the notes after them.", "structure": {"cell": {"a": 5.34, "c": 14.278}, "sites": [["Zn", "3a", 0, 0, 0], ["Mn", "3a", 0, 0, 0.2718], ["Sn", "3a", 0, 0, 0.4848], ["Sn", "3a", 0, 0, 0.786], ["O", "9b", 0.0058, 0.6978, 0.3885], ["O", "9b", 0.0453, 0.3595, 0.5493]], "relaxed_in": "r²SCAN+U (U = 1.7 eV on Mn)", "starting_structure": "a calculated one, made by putting other elements into a structure from the Materials Project or the Crystallography Open Database and relaxing it with the learned potential PET-OMat"}, "values": {"filled_shells": {"Zn 3d": {"electrons_per_atom": 9.9, "centre_eV": -5.26, "lower_mark_eV": -6.1, "upper_mark_eV": -3.3}, "Mn 3d": {"electrons_per_atom": 5.2, "centre_eV": -2.11, "lower_mark_eV": -4.6, "upper_mark_eV": -0.2}, "Sn 5s": {"electrons_per_atom": 0.6, "centre_eV": -7.38, "lower_mark_eV": -8.0, "upper_mark_eV": -4.6}, "Sn 5p": {"electrons_per_atom": 0.9, "centre_eV": -4.87, "lower_mark_eV": -6.3, "upper_mark_eV": -2.8}, "O 2p": {"electrons_per_atom": 5.1, "centre_eV": -3.5, "lower_mark_eV": -6.5, "upper_mark_eV": -1.6}}, "shares_within_0.3_eV_of_the_valence_band_top_percent": {"Mn 3d": 51, "O 2p": 44, "Sn 5p": 1, "the rest": 4}, "shares_within_0.3_eV_of_the_conduction_band_bottom_percent": {"Sn 5s": 29, "O 2p": 11, "Sn 5p": 2, "the rest": 58}, "shares_of_the_highest_filled_state_percent": {"Mn 3d": 49, "O 2p": 47, "the rest": 3}, "shares_of_the_lowest_empty_state_percent": {"Sn 5s": 30, "O 2p": 6, "Sn 5p": 1, "the rest": 63}}, "ground_state": {"method": "r²SCAN+U", "program": "our DFT code", "energy_above_hull_meV_per_atom": 33, "magnetic_order": "antiferromagnetic"}, "notes_on_the_results": {"notes": ["The rest of the states lies in shells that aren't named, such as most elements' outer s, or in no orbital, as between the atoms. At the conduction-band bottom it is so large that the named shells are a poor description. Most metals' empty p shells aren't projected on, so their neighbours' counts and shares take in part of that weight."]}, "run_times": {"this_property": ["Our DFT code, r²SCAN+U single point with density of states (20 atoms, 100 k-points, 770-point k-mesh for the density of states, spin-polarised): 3.7 min on 16 vCPUs (AMD EPYC)."]}}